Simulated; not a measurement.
{"formula": "Yb3ScO6", "space_group": "R-3", "property": "relaxed structure and formation energy", "method": {"name": "r²SCAN", "program": "our DFT code", "known_error": "On oxides and halides in our tests, it missed measured formation enthalpies by 0.07 eV per atom and volumes by 1% on average. Its competing phases and elements may have used any of our builds. Put on one zero, their energies agreed within 0.13 meV per atom in nine of ten, but about one magnetic run in fifty ended in another state."}, "notes": ["A learned potential took the relaxation's first steps, and DFT finished it. No distortion of lower symmetry was looked for, except any that an order of spins or orbitals brings, so the crystal may be unstable against one.", "The values with spin–orbit coupling rest on a further run, with no atom moved and the spins started along c. All the others leave it out. In our tests on six compounds, our DFT code and VASP differed by 0.01 eV per atom on average in the coupling's effect on the formation energy.", "The hull is built from a list of measured and predicted phases of these elements, in the same method. Most of those were relaxed by a learned potential and then loosely by DFT, which in a few left the potential's cell as it was.", "In our tests the cohesive energies of 22 transition metals missed by 0.4 eV per atom on average, and a compound carries its elements' errors in proportion.", "A label such as Sc1 counts that element's sites, in the structure's order.", "The formation energy is relative to fcc Yb, hcp Sc (ferromagnetic in r²SCAN, unlike the real metal; the moments lower that metal by about 40 meV per Sc atom) and O₂ molecules.", "Our list of phases has no other structure of this formula, so none was compared.", "r²SCAN binds trivalent Yb too weakly, by about 0.6 eV for each Yb atom beyond its usual error, and divalent YbCl₂ by 0.4, in our tests against measurement. It also puts Yb's filled 4f levels too high, which narrows the gap of a compound of divalent Yb or closes it.", "Beside the open 4f shell of trivalent Ce, Eu or Yb, the gap in r²SCAN usually opens at the 4f levels, and was 4 to 8 times too narrow in our tests on five oxides.", "With spin–orbit coupling a gap in r²SCAN is usually too narrow, so it needn't be nearer the real one than the gap without.", "r²SCAN can choose the wrong magnetic order, or give one to a crystal that really has none."], "caution": "Some of these results are doubtful; see the notes after them.", "values": {"formation_energy_eV_per_atom": -3.554, "energy_above_hull_meV_per_atom": 12, "cohesive_energy_eV_per_atom": 6.27, "band_gap_eV": 0.71, "gap_is_direct": true, "least_direct_gap_eV": 0.71, "density_g_per_cm3": 8.11, "volume_Å3_per_atom": 13.51, "magnetic_order": "ferromagnetic", "kind_of_order_is_decided_in_this_method": false, "net_moment_μB_per_formula_unit": 3.0, "formation_energy_with_spin_orbit_eV_per_atom": -3.591, "band_gap_with_spin_orbit_eV": 0.53, "dimensions_of_bonding": 3, "is_polar": false, "nearest_neighbours_Å": {"Sc–O": 2.09, "Yb–O": 2.18}, "neighbours": {"Yb": "6 O at 2.18 to 2.29 Å", "Sc1": "6 O at 2.09 Å [ScO₆ octahedron, angles 85 to 95°]", "Sc2": "6 O at 2.13 Å [ScO₆ octahedron, angles 82 to 98°]", "O1": "1 Sc at 2.13 Å and 3 Yb (1 at 2.18, 1 at 2.28 and 1 at 2.29 Å)", "O2": "1 Sc at 2.09 Å and 3 Yb (1 at 2.22, 1 at 2.23 and 1 at 2.26 Å)"}, "shortest_distances_of_other_pairs_Å": {"Yb–Sc": 3.2, "Yb–Yb": 3.42}, "lowest_mixture_of_other_formulas": [{"formula": "Yb2O3", "space_group": "Ia-3", "share_of_atoms": 0.75, "formation_energy_eV_per_atom": -3.469, "structure_is_from": "the Materials Project"}, {"formula": "Sc2O3", "space_group": "Ia-3", "share_of_atoms": 0.25, "formation_energy_eV_per_atom": -3.857, "structure_is_from": "the Materials Project"}], "energy_above_that_mixture_meV_per_atom": 12}, "structure": {"cell": {"a": 9.311, "c": 10.797}, "sites": [["Yb", "18f", 0.0421, 0.2668, 0.2051], ["Sc", "3a", 0, 0, 0], ["Sc", "3b", 0, 0, 0.5], ["O", "18f", 0.0278, 0.2113, 0.4028], ["O", "18f", 0.0278, 0.187, 0.8782]], "relaxed_in": "r²SCAN", "before_relaxation": {"source": "a guess, made by putting other elements into another crystal's structure, and relaxing or resizing it with learned potentials", "space_group": "R-3", "cell": {"a": 9.287, "c": 10.791}, "sites": [["Yb", "18f", 0.0416, 0.2668, 0.2059], ["Sc", "3a", 0, 0, 0], ["Sc", "3b", 0, 0, 0.5], ["O", "18f", 0.0267, 0.2111, 0.4027], ["O", "18f", 0.0278, 0.1868, 0.8775]]}}, "notes_on_the_results": {"notes": ["Through its 6 O, Yb shares edges with 4 Yb and 2 Sc, and corners with 4 Yb (Yb–O–Yb 122 to 126°) and 2 Sc. Through its 6 O, each Sc shares edges with 6 Yb, and corners with 6 Yb.", "The relaxed crystal is itself among the listed phases, one built by analogy with a form of Ho₃ScO₆.", "The magnetic order is undecided, since the lowest states are too close to rank with confidence.", "The gap depends on the order: in r²SCAN and on the same k-points, another state, with opposed spins and no net moment, has a gap that is 0.12 eV wider.", "The band gap is direct, at Γ. Both edges of the gap belong to the minority spin. The conduction bands are as low at a point near k = (0.55, −0.34, 0.07), to within 0.01 eV. Here k is in the reciprocal axes of the conventional cell."]}, "run_times": {"relaxation_and_ground_state": ["The learned potential PET-MAD, first guess at the structure, which DFT may not use (20 atoms): 12 s on 4 vCPUs (Intel Xeon).", "Our DFT code, r²SCAN single point, 5 runs (20 atoms): from 10 s (54 k-points, light settings) to 43 s (32 k-points, spin-polarised) on 4 vCPUs (Intel Xeon), summing to 2.0 min.", "Our DFT code, r²SCAN single point, 15 runs (spin-polarised): from 14 s (20 atoms, 54 k-points, light settings) to 89 s (20 atoms, 160 k-points) on 16 vCPUs (Intel Xeon), summing to 10 min.", "Our DFT code, r²SCAN relaxation (20 atoms, 81 k-points, spin-polarised, 7 steps): 32 s on 16 vCPUs (Intel Xeon).", "Our DFT code, r²SCAN single point with band energies, 3 runs (20 atoms, spin-polarised): from 25 s (54 k-points, bands at 11 k-points) to 50 s (160 k-points, bands at 79 k-points) on 16 vCPUs (Intel Xeon), summing to 1.8 min.", "Our DFT code, r²SCAN+SOC single point with band energies, 2 runs (20 atoms, 54 k-points): 40 s (bands at 11 k-points) and 41 s (with a search for the band edges over many further k-points) on 16 vCPUs (Intel Xeon).", "Together these used 3.9 vCPU-hours."]}}